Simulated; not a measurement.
{"formula": "CaMg(SO4)2", "space_group": "P-3m1", "property": "electronic permittivity and Born charges", "method": {"name": "HSE06 perturbation theory, with the ions held, on the structure from r²SCAN", "program": "dft", "known_error": "In our tests of HSE06 on 19 crystals without moments, the electronic permittivity was typically 2% from the measured one, and at worst 35% too low."}, "notes": ["The indices and the reflectance, at normal incidence, hold well below the gap and above the vibrations, and the polarisability is by Clausius and Mossotti's relation. A single permittivity is a mean over directions, and the single index and the reflectance follow from the mean electronic permittivity. The principal indices are listed lowest first, and the birefringence is their spread.", "Tensors have x along a and y in the plane of a and b, and a Born tensor is that of the atom at its site's listed position, with a row for each direction of the field. An element's sites are numbered in the structure's order.", "The remaining notes are on the crystal's structure and ground state.", "The gap in r²SCAN is typically 20 to 30% too narrow, by our tests."], "caution": "Some of these results are doubtful; see the notes after them.", "values": {"electronic_permittivity": 2.43, "refractive_index": 1.56, "principal_refractive_indices": [1.537, 1.569, 1.569], "birefringence": 0.032, "reflectance_below_the_gap": 0.048, "electronic_polarisability_Å3_per_formula_unit": 11.4, "electronic_permittivity_tensor": [[2.46, 0, 0], [0, 2.46, 0], [0, 0, 2.36]], "born_charges_e": [{"site": "Ca", "mean": 2.46, "tensor": [[2.62, 0, 0], [0, 2.62, 0], [0, 0, 2.15]]}, {"site": "Mg", "mean": 2.51, "tensor": [[2.41, 0, 0], [0, 2.41, 0], [0, 0, 2.72]]}, {"site": "S", "mean": 3.55, "tensor": [[3.77, 0, 0], [0, 3.77, 0], [0, 0, 3.11]]}, {"site": "O1", "mean": -1.31, "tensor": [[-1.13, 0, 0], [0, -1.13, 0], [0, 0, -1.67]]}, {"site": "O2", "mean": -1.57, "tensor": [[-2.11, 0.68, 0.37], [0.68, -1.32, -0.22], [0.34, -0.2, -1.29]]}]}, "structure": {"cell": {"a": 5.087, "c": 6.614}, "sites": [["Ca", "1a", 0, 0, 0], ["Mg", "1b", 0, 0, 0.5], ["S", "2d", "1/3", "2/3", 0.2237], ["O", "2d", "1/3", "2/3", 0.0021], ["O", "6i", 0.1749, 0.8251, 0.2967]], "relaxed_in": "r²SCAN", "starting_structure": "a calculated one from the Alexandria database"}, "ground_state": {"method": "r²SCAN", "program": "dft", "energy_above_hull_meV_per_atom": 35, "magnetic_order": "none"}, "notes_on_the_results": {"notes": ["The structure's stability wasn't tested in HSE06. In r²SCAN a vibration at Γ is imaginary, at 66i cm⁻¹."]}, "run_times": {"this_property": ["HSE06 single point (12 atoms, 18 k-points): 6 s on 16 vCPUs (Intel Xeon).", "HSE06 DFPT permittivity and Born charges with their ground state (12 atoms, 18 k-points, further k-points of its own for the field's response): 65 s on 16 vCPUs (Intel Xeon).", "Together these used 19 vCPU-minutes."]}}